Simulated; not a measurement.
{"formula": "La2Pd4AlSi3", "space_group": "P-4m2", "property": "relaxed structure and formation energy", "method": {"name": "r²SCAN", "program": "dft", "known_error": "On alloys and other crystals with few anions or none in our tests, it missed measured formation enthalpies by 0.05 eV per atom and volumes by 1.5% on average. Its competing phases and elements may have used any of our builds. Put on one zero, their energies agreed within 0.13 meV per atom in nine of ten, but about one magnetic run in fifty ended in another state."}, "notes": ["A learned potential took the relaxation's first steps, and DFT finished it. No distortion of lower symmetry was looked for, except any that an order of spins or orbitals brings, so the crystal may be unstable against one.", "The hull is built from a list of measured and predicted phases of these elements, in the same method. Most of those were relaxed by a learned potential and then loosely by DFT, which in a few left the potential's cell as it was.", "In our tests the cohesive energies of 22 transition metals missed by 0.4 eV per atom on average, and a compound carries its elements' errors in proportion.", "The states at the Fermi level are averaged over about 0.1 eV.", "A label such as Pd1 counts that element's sites, in the structure's order.", "The formation energy is relative to double hcp La, fcc Pd (ferromagnetic in r²SCAN, unlike the real metal; the moments lower that metal by about 10 meV per Pd atom), fcc Al and diamond Si.", "Our list of phases has no other structure of this formula, so none was compared."], "structure": {"cell": {"a": 4.282, "c": 10.153}, "sites": [["La", "2g", 0, 0.5, 0.2496], ["Pd", "1a", 0, 0, 0], ["Pd", "1b", 0.5, 0.5, 0], ["Pd", "2g", 0, 0.5, 0.6303], ["Al", "1c", 0.5, 0.5, 0.5], ["Si", "1d", 0, 0, 0.5], ["Si", "2g", 0, 0.5, 0.8742]], "relaxed_in": "r²SCAN", "before_relaxation": {"source": "a calculated one from the Alexandria database", "space_group": "P-4m2", "cell": {"a": 4.31, "c": 10.138}, "sites": [["La", "2g", 0, 0.5, 0.2498], ["Pd", "1a", 0, 0, 0], ["Pd", "1b", 0.5, 0.5, 0], ["Pd", "2g", 0, 0.5, 0.6307], ["Al", "1c", 0.5, 0.5, 0.5], ["Si", "1d", 0, 0, 0.5], ["Si", "2g", 0, 0.5, 0.8743]]}}, "values": {"formation_energy_eV_per_atom": -0.949, "energy_above_hull_meV_per_atom": 22, "cohesive_energy_eV_per_atom": 5.13, "band_gap_eV": 0.0, "states_at_fermi_level_per_eV_per_atom": 0.55, "unenhanced_sommerfeld_coefficient_mJ_per_K2_per_mol_of_atoms": 1.3, "density_g_per_cm3": 7.27, "volume_Å3_per_atom": 18.62, "magnetic_order": "none", "dimensions_of_bonding": 3, "is_polar": false, "nearest_neighbours_Å": {"Pd–Si": 2.48, "Pd–Al": 2.52, "La–Pd": 3.26}, "neighbours": {"La": "8 Pd (4 at 3.26 and 4 at 3.32 Å), 6 Si (4 at 3.28 and 2 at 3.32 Å) and 2 Al at 3.32 Å [1 more Si at 3.81 Å]", "Pd1 and Pd2": "4 Si at 2.49 Å, 4 Pd at 3.03 Å and 4 La at 3.32 Å", "Pd3": "3 Si (1 at 2.48 and 2 at 2.52 Å), 2 Al at 2.52 Å and 4 La at 3.26 Å", "Al": "4 Pd at 2.52 Å, 4 Si at 3.03 Å and 4 La at 3.32 Å", "Si1": "4 Pd at 2.52 Å, 4 Al at 3.03 Å and 4 La at 3.32 Å", "Si2": "5 Pd (1 at 2.48 and 4 at 2.49 Å) and 4 La at 3.28 Å [1 more La at 3.81 Å]"}, "shortest_distances_of_other_pairs_Å": {"Si–Si": 3.96}, "lowest_mixture_of_other_formulas": [{"formula": "La2Pd3Si3", "space_group": "Pmmn", "share_of_atoms": 0.8, "formation_energy_eV_per_atom": -0.981, "structure_is_from": "OQMD"}, {"formula": "PdAl", "space_group": "P2_13", "share_of_atoms": 0.2, "formation_energy_eV_per_atom": -0.926, "structure_is_from": "the Materials Project"}], "energy_above_that_mixture_meV_per_atom": 22}, "notes_on_the_results": {"notes": ["No lower state came from starting with parallel or opposed spins."]}, "run_times": {"relaxation_and_ground_state": ["The learned potential PET-MAD, first guess at the structure, which DFT may not use (10 atoms): 18 s on 4 vCPUs (AMD EPYC).", "r²SCAN single point (10 atoms, 64 k-points, spin-polarised): 14 s on 4 vCPUs (AMD EPYC).", "r²SCAN relaxation (10 atoms, 196 k-points, 4 steps): 20 s on 4 vCPUs (AMD EPYC).", "r²SCAN single point, 8 runs (10 atoms): from 10 s (192 k-points, light settings) to 21 s (192 k-points, spin-polarised, light settings) on 4 vCPUs (AMD EPYC), summing to 2.2 min.", "r²SCAN single point, 3 runs (20 atoms, spin-polarised, light settings): from 15 s (98 k-points) to 31 s (128 k-points) on 16 vCPUs (AMD EPYC), summing to 65 s.", "r²SCAN single point with band energies (10 atoms, 256 k-points, bands at 126 k-points): 11 s on 16 vCPUs (AMD EPYC).", "Together these used 33 vCPU-minutes."]}}